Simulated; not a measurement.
{"material": "amorphous AlTaO₄ on monolayer MoS₂", "family": "amorphous insulators on monolayer channels", "design": {"channel": "MoS2", "host": "Ta", "guest": "Al", "share": 0.5, "nitrogen": 0}, "what": "one periodic stack of amorphous AlTaO₄ and monolayer MoS₂, with two interfaces", "formula": "Al20Mo12Ta20H8O84S24", "method": "A stack is periodic, with one perfect trigonal prismatic sheet of 12 formula units between the two faces of a film of the insulator. The film was melted and quenched alone by the learned potential PET-MAD, with every mass set to 25 u, and four hydrogens on each face, which extra anions balance (two H₂O in an oxide). Restraints kept it within 21 Å, the anions apart, and each hydrogen on an anion near its face. That potential, with D3's dispersion, laid the sheet on the film and set the stack's height. Then r²SCAN+rVV10 relaxed its atoms for up to about eight steps at Γ, and r²SCAN at one other k-point lined up the sheet and the film's middle by the potentials at their atoms. The insulator's edges are medians over 6 cells of the glass alone, which PET-MAD quenched and r²SCAN relaxed. They are from PBE0 with 1/ε∞ of exact exchange, in one snapshot of PET-MAD's zero-point and 300 K vibrations. The sheet is cut from the 2H crystal, as r²SCAN+rVV10 relaxes that. Its edges are the free sheet's in HSE06, each moved as spin–orbit coupling moves r²SCAN's. The code is our DFT code, but for the crystal, the spin–orbit shifts and the glass's ε∞, which are VASP's.", "check_against_measurements": {"summary": "This method failed its check, against 20 barriers for holes by photoemission on MoS₂ and WS₂ of one or more layers. A change of insulator was 1.31 eV off (root mean square), where 0.5 was allowed and predicting no change gives 1.28. The values were 1.0 eV off, and the worst, one each of TiO₂ and ZnO, 2.5 eV. Three changes of channel on silica were 0.95 eV off, against 0.57. Six conduction edges by internal photoemission were from 0.4 eV too low to 1.4 eV too high. These figures are from before hydrogen was tethered to the anions in the melt. The channel's gap, which the barrier for electrons subtracts, is unchecked, as are the density, the permittivity and the bonds.", "properties": {}}, "caveats": ["The barriers rest on the dipoles of the film's faces, which the potential and the assumed amount of hydrogen set, and the standard errors leave that out. The potential feels no long-range field, and nothing keeps a film unpolarised. So a stack's barriers are for the film's middle, between faces whose own can differ by 2 eV. An insulator that is grown on a sheet may meet it quite differently, and its screening of the sheet's gap isn't included.", "A stack has a gap if r²SCAN gives it over 0.3 eV at its one k-point. The others are averaged in, and the mean is unsound if they are the majority.", "By our own rule, a cell is partly crystallised if its cations' strongest Bragg peak is over half a perfect crystal's. Glassy ones have 0.15 to 0.4 of it, and some lie between.", "The hybrid's gaps of these glasses can miss those of real films by about 2 eV either way. Silica's is 9.9 eV against a measured 8.9 (Afanas'ev and Stesmans, 2000).", "The quick quench leaves defects in some films, such as molecules of water, or silicon with under four anions."], "against_photoemission": "This very pair wasn't compared. In the check's Al₂O₃ on monolayer MoS₂, the insulator's conduction edge over the channel's valence edge is 0.31 eV above one group's measured value, and the barrier for holes is 0.61 eV below one group's measured value. In the check's Al₂O₃ on multilayer MoS₂, the barrier for holes is within 0.1 eV of the median of 2 series of measurements (whose values span 0.0 eV). In the check's Al₀.₅₇Hf₀.₄₃O₁.₇₂ on multilayer MoS₂, the barrier for holes is 0.18 eV below one group's measured value. In the check's Al₀.₇₁Hf₀.₂₉O₁.₆₅ on multilayer MoS₂, the barrier for holes is 0.25 eV below one group's measured value. This design may miss by another amount.", "this_stack": {"electron_barrier_ev": 2.552, "hole_barrier_ev": 1.721, "r2scan_gap_at_one_k_point_ev": 2.099}, "mean_of_all_stacks": {"electron_barrier_ev": 1.552, "hole_barrier_ev": 2.721, "percent_with_a_gap": 100.0}, "partly_crystallised": false, "strongest_bragg_peak_of_the_cations": 0.277, "closest_pair_across_without_hydrogen": {"atoms": "S–O", "angstrom": 2.74}, "hydrogens_on_no_anion": 0, "oxygens_with_two_or_more_hydrogens": 1, "quench_ps": 13.8, "structure_from_learned_potential": {"lattice_angstrom": [[11.0, 0.0, 0.0], [-5.5, 9.526, 0.0], [0.0, 0.0, 28.633]], "sites_fractional": [["Mo", 0.1711, 0.6637, 0.0587], ["S", 0.8362, 0.3305, 0.0034], ["S", 0.8356, 0.3322, 0.1113], ["Mo", 0.3377, 0.9972, 0.0587], ["S", 0.0044, 0.6636, 0.0044], ["S", 0.0028, 0.663, 0.1126], ["Mo", 0.1708, 0.1651, 0.0581], ["S", 0.8374, 0.8302, 0.0041], ["S", 0.8372, 0.8312, 0.1124], ["Mo", 0.3376, 0.4976, 0.0585], ["S", 0.0042, 0.1641, 0.0035], ["S", 0.0048, 0.1643, 0.1119], ["Mo", 0.504, 0.8303, 0.0587], ["S", 0.1717, 0.4982, 0.0041], ["S", 0.1696, 0.4961, 0.1127], ["Mo", 0.5026, 0.3306, 0.0582], ["S", 0.1714, 0.998, 0.0049], ["S", 0.1706, 0.9984, 0.1127], ["Mo", 0.6696, 0.6638, 0.0583], ["S", 0.3373, 0.3317, 0.004], ["S", 0.3366, 0.3309, 0.1125], ["Mo", 0.838, 0.9978, 0.058], ["S", 0.5037, 0.6645, 0.0043], ["S", 0.5038, 0.664, 0.113], ["Mo", 0.6695, 0.164, 0.058], ["S", 0.3378, 0.8306, 0.0045], ["S", 0.3375, 0.8306, 0.113], ["Mo", 0.8353, 0.4973, 0.0577], ["S", 0.5027, 0.1637, 0.0041], ["S", 0.5041, 0.1651, 0.1127], ["Mo", 0.0037, 0.8303, 0.0586], ["S", 0.6685, 0.4973, 0.0038], ["S", 0.6694, 0.4972, 0.1123], ["Mo", 0.0037, 0.3304, 0.0579], ["S", 0.6698, 0.9965, 0.0041], ["S", 0.6717, 0.9986, 0.1125], ["Ta", 0.1156, 0.0842, 0.7639], ["O", 0.3616, 0.9886, 0.2464], ["O", 0.4002, 0.7838, 0.488], ["O", 0.3448, 0.8798, 0.5754], ["O", 0.4606, 0.9437, 0.4069], ["O", 0.2349, 0.5481, 0.3086], ["O", 0.1079, 0.9247, 0.7343], ["Al", 0.1797, 0.8768, 0.2613], ["Al", 0.9815, 0.4867, 0.7067], ["O", 0.4703, 0.1329, 0.4667], ["Ta", 0.5378, 0.1611, 0.4048], ["Al", 0.5109, 0.4939, 0.7815], ["Al", 0.613, 0.7666, 0.2692], ["O", 0.9663, 0.0995, 0.5704], ["O", 0.2056, 0.8655, 0.3203], ["O", 0.5328, 0.1705, 0.7187], ["O", 0.8557, 0.7288, 0.7005], ["O", 0.0412, 0.9027, 0.2507], ["O", 0.1766, 0.7809, 0.4193], ["Al", 0.5731, 0.4964, 0.422], ["Ta", 0.3029, 0.7075, 0.5451], ["O", 0.7253, 0.5759, 0.4602], ["O", 0.9285, 0.2709, 0.1897], ["O", 0.8539, 0.5567, 0.5532], ["Ta", 0.7731, 0.7932, 0.7405], ["O", 0.8263, 0.3903, 0.7378], ["O", 0.0887, 0.0059, 0.8289], ["O", 0.1956, 0.8055, 0.8159], ["Ta", 0.6911, 0.2102, 0.7555], ["O", 0.9945, 0.1705, 0.3682], ["O", 0.5521, 0.3371, 0.4016], ["O", 0.9064, 0.9738, 0.7594], ["Ta", 0.4198, 0.0158, 0.6224], ["O", 0.4829, 0.3862, 0.8273], ["O", 0.3649, 0.7794, 0.7435], ["O", 0.0916, 0.4051, 0.7137], ["O", 0.1987, 0.2653, 0.4368], ["O", 0.13, 0.6922, 0.2487], ["Ta", 0.0617, 0.8186, 0.674], ["Ta", 0.5616, 0.0385, 0.2944], ["O", 0.669, 0.6576, 0.7843], ["O", 0.1684, 0.3413, 0.6188], ["O", 0.6967, 0.7143, 0.5476], ["Ta", 0.8725, 0.225, 0.2474], ["O", 0.7107, 0.9929, 0.5425], ["O", 0.4966, 0.5928, 0.2816], ["Ta", 0.3843, 0.5408, 0.3353], ["Al", 0.0888, 0.5622, 0.296], ["Al", 0.5665, 0.2114, 0.516], ["O", 0.6696, 0.1565, 0.2451], ["O", 0.4467, 0.4904, 0.4609], ["O", 0.5917, 0.6026, 0.3726], ["O", 0.2762, 0.2216, 0.5551], ["Al", 0.1668, 0.2011, 0.3808], ["O", 0.4851, 0.1102, 0.3383], ["O", 0.4909, 0.1534, 0.5717], ["O", 0.7411, 0.8945, 0.6282], ["Ta", 0.254, 0.4203, 0.4743], ["O", 0.7321, 0.2342, 0.5093], ["O", 0.5103, 0.4142, 0.7261], ["O", 0.926, 0.0914, 0.2607], ["O", 0.7157, 0.0732, 0.7282], ["O", 0.0729, 0.665, 0.7211], ["O", 0.5699, 0.0064, 0.6453], ["O", 0.767, 0.8197, 0.3038], ["O", 0.2085, 0.1985, 0.7085], ["O", 0.0215, 0.6193, 0.3421], ["O", 0.3284, 0.1499, 0.7748], ["Al", 0.2019, 0.7191, 0.7652], ["O", 0.0823, 0.2944, 0.5132], ["O", 0.3836, 0.5898, 0.6728], ["O", 0.4031, 0.6837, 0.3788], ["O", 0.2979, 0.3507, 0.3493], ["O", 0.864, 0.1225, 0.4587], ["O", 0.7373, 0.8272, 0.2213], ["O", 0.8459, 0.2068, 0.8067], ["O", 0.145, 0.5426, 0.7935], ["O", 0.522, 0.8568, 0.2782], ["Ta", 0.8179, 0.0935, 0.3935], ["O", 0.2004, 0.5943, 0.6049], ["O", 0.1573, 0.0342, 0.3801], ["Ta", 0.3532, 0.5312, 0.6121], ["Al", 0.4541, 0.2193, 0.8237], ["Ta", 0.3393, 0.7611, 0.4248], ["O", 0.9053, 0.7674, 0.3746], ["Al", 0.1905, 0.4212, 0.7643], ["Al", 0.1359, 0.2418, 0.5638], ["Ta", 0.8568, 0.1703, 0.5224], ["O", 0.116, 0.2531, 0.7878], ["O", 0.4657, 0.451, 0.6072], ["Al", 0.7084, 0.9946, 0.6736], ["Al", 0.7482, 0.7656, 0.3634], ["O", 0.3094, 0.5247, 0.5386], ["Ta", 0.1905, 0.934, 0.8555], ["O", 0.7433, 0.9021, 0.3939], ["O", 0.6259, 0.8082, 0.7116], ["O", 0.0055, 0.6737, 0.6298], ["O", 0.9543, 0.421, 0.649], ["O", 0.407, 0.1956, 0.643], ["Al", 0.0301, 0.3101, 0.6589], ["Ta", 0.3989, 0.2322, 0.7092], ["O", 0.4729, 0.7282, 0.5868], ["Al", 0.6542, 0.8353, 0.5733], ["Al", 0.923, 0.0117, 0.6231], ["Al", 0.4329, 0.2859, 0.5833], ["Al", 0.8987, 0.9219, 0.2599], ["O", 0.1141, 0.637, 0.5308], ["Al", 0.4391, 0.6872, 0.7239], ["O", 0.9316, 0.345, 0.5662], ["O", 0.2631, 0.9167, 0.6621], ["Ta", 0.9999, 0.5288, 0.586], ["O", 0.0265, 0.9434, 0.6409], ["O", 0.7199, 0.0823, 0.3293], ["O", 0.2173, 0.5455, 0.444], ["O", 0.6007, 0.202, 0.8119], ["O", 0.1014, 0.8331, 0.9097], ["Ta", 0.7088, 0.5641, 0.524], ["Ta", 0.0989, 0.8444, 0.3726], ["O", 0.5664, 0.3743, 0.5334], ["O", 0.7226, 0.2049, 0.4057], ["O", 0.905, 0.1292, 0.6623], ["O", 0.3611, 0.0895, 0.8673], ["O", 0.3787, 0.5361, 0.7647], ["O", 0.9594, 0.3959, 0.2791], ["H", 0.1242, 0.6592, 0.2172], ["H", 0.3924, 0.0361, 0.2169], ["H", 0.9336, 0.5481, 0.3548], ["H", 0.7293, 0.8451, 0.1889], ["H", 0.8484, 0.2417, 0.8376], ["H", 0.9368, 0.2125, 0.7999], ["H", 0.1017, 0.8665, 0.941], ["H", 0.1576, 0.5546, 0.8267]]}, "structure_after_r2scan": {"lattice_angstrom": [[11.0, 0.0, 0.0], [-5.5, 9.526, 0.0], [0.0, 0.0, 28.633]], "sites_fractional": [["Mo", 0.2295, 0.7439, 0.0694], ["S", 0.895, 0.4105, 0.0142], ["S", 0.8953, 0.4126, 0.1232], ["Mo", 0.3955, 0.0776, 0.0689], ["S", 0.0633, 0.7442, 0.0152], ["S", 0.0617, 0.7434, 0.1237], ["Mo", 0.2287, 0.2441, 0.0684], ["S", 0.8961, 0.9111, 0.0145], ["S", 0.8963, 0.912, 0.1232], ["Mo", 0.3946, 0.5767, 0.0689], ["S", 0.0619, 0.2446, 0.0141], ["S", 0.0632, 0.2445, 0.1232], ["Mo", 0.5626, 0.9116, 0.0686], ["S", 0.2285, 0.5775, 0.0145], ["S", 0.2282, 0.5764, 0.1239], ["Mo", 0.562, 0.4109, 0.0688], ["S", 0.2289, 0.077, 0.0142], ["S", 0.2291, 0.0782, 0.1236], ["Mo", 0.729, 0.7442, 0.0687], ["S", 0.3955, 0.411, 0.0141], ["S", 0.3949, 0.4101, 0.1233], ["Mo", 0.896, 0.0783, 0.0689], ["S", 0.5618, 0.7439, 0.0143], ["S", 0.5612, 0.7442, 0.1228], ["Mo", 0.7291, 0.2446, 0.0691], ["S", 0.3952, 0.9106, 0.0144], ["S", 0.3964, 0.9116, 0.1236], ["Mo", 0.8946, 0.5772, 0.0685], ["S", 0.5621, 0.244, 0.0144], ["S", 0.5621, 0.2446, 0.1235], ["Mo", 0.0627, 0.9113, 0.0692], ["S", 0.7283, 0.5776, 0.014], ["S", 0.7287, 0.5772, 0.1233], ["Mo", 0.0616, 0.4107, 0.069], ["S", 0.7292, 0.0783, 0.0144], ["S", 0.7292, 0.0778, 0.1235], ["Ta", 0.0927, 0.0687, 0.7589], ["O", 0.3369, 0.9308, 0.2456], ["O", 0.4004, 0.7681, 0.4882], ["O", 0.3206, 0.8586, 0.5729], ["O", 0.4814, 0.9253, 0.407], ["O", 0.2176, 0.5086, 0.3089], ["O", 0.0856, 0.9084, 0.7304], ["Al", 0.1532, 0.8256, 0.2607], ["Al", 0.9646, 0.4759, 0.7015], ["O", 0.4582, 0.1108, 0.4614], ["Ta", 0.5344, 0.1387, 0.4006], ["Al", 0.4888, 0.4781, 0.7753], ["Al", 0.6021, 0.7279, 0.2687], ["O", 0.9562, 0.0851, 0.5655], ["O", 0.1821, 0.8305, 0.32], ["O", 0.516, 0.1628, 0.7088], ["O", 0.8363, 0.7162, 0.694], ["O", 0.0235, 0.8613, 0.246], ["O", 0.1902, 0.7687, 0.4204], ["Al", 0.5726, 0.4725, 0.4199], ["Ta", 0.2867, 0.6895, 0.542], ["O", 0.7285, 0.5575, 0.456], ["O", 0.914, 0.2682, 0.1981], ["O", 0.837, 0.5432, 0.55], ["Ta", 0.751, 0.7773, 0.7341], ["O", 0.8063, 0.3808, 0.7314], ["O", 0.0718, 0.996, 0.824], ["O", 0.1652, 0.7897, 0.8135], ["Ta", 0.6707, 0.1995, 0.7473], ["O", 0.988, 0.142, 0.3676], ["O", 0.553, 0.3163, 0.3972], ["O", 0.8842, 0.9573, 0.7546], ["Ta", 0.3995, 0.0007, 0.6176], ["O", 0.4649, 0.3687, 0.8203], ["O", 0.3429, 0.7666, 0.7415], ["O", 0.0725, 0.3918, 0.7091], ["O", 0.1981, 0.2397, 0.4378], ["O", 0.087, 0.6344, 0.2548], ["Ta", 0.0442, 0.8045, 0.6697], ["Ta", 0.5421, 0.9967, 0.2918], ["O", 0.6487, 0.6408, 0.7775], ["O", 0.1527, 0.3259, 0.6153], ["O", 0.678, 0.6984, 0.5416], ["Ta", 0.851, 0.189, 0.2527], ["O", 0.6981, 0.9787, 0.5392], ["O", 0.4832, 0.5547, 0.281], ["Ta", 0.3732, 0.5112, 0.3347], ["Al", 0.064, 0.5145, 0.3039], ["Al", 0.5507, 0.1919, 0.5113], ["O", 0.6474, 0.1152, 0.2428], ["O", 0.4582, 0.4642, 0.4648], ["O", 0.5844, 0.5792, 0.3722], ["O", 0.2719, 0.2449, 0.5418], ["Al", 0.1601, 0.1739, 0.382], ["O", 0.469, 0.0713, 0.3366], ["O", 0.4578, 0.1288, 0.5643], ["O", 0.7268, 0.8795, 0.6237], ["Ta", 0.2606, 0.3935, 0.4763], ["O", 0.7173, 0.2173, 0.5041], ["O", 0.482, 0.3978, 0.7193], ["O", 0.9084, 0.0539, 0.2552], ["O", 0.6979, 0.0627, 0.7216], ["O", 0.0546, 0.6533, 0.7173], ["O", 0.5544, 0.9954, 0.6382], ["O", 0.7579, 0.7874, 0.3028], ["O", 0.1824, 0.1799, 0.7024], ["O", 0.0189, 0.583, 0.3528], ["O", 0.3087, 0.1337, 0.7669], ["Al", 0.1795, 0.707, 0.7631], ["O", 0.0653, 0.2844, 0.5079], ["O", 0.3642, 0.577, 0.6702], ["O", 0.4, 0.6672, 0.3731], ["O", 0.2923, 0.3229, 0.3511], ["O", 0.8494, 0.0982, 0.4552], ["O", 0.7224, 0.7817, 0.2202], ["O", 0.8359, 0.2156, 0.8006], ["O", 0.1242, 0.5295, 0.7891], ["O", 0.5107, 0.8177, 0.2766], ["Ta", 0.8079, 0.068, 0.3901], ["O", 0.1827, 0.5762, 0.6011], ["O", 0.156, 0.0096, 0.3815], ["Ta", 0.3396, 0.5176, 0.6095], ["Al", 0.4319, 0.2003, 0.8162], ["Ta", 0.349, 0.7445, 0.4235], ["O", 0.901, 0.7464, 0.3757], ["Al", 0.17, 0.409, 0.7602], ["Al", 0.1187, 0.2358, 0.5593], ["Ta", 0.8426, 0.1548, 0.5177], ["O", 0.0967, 0.2394, 0.7824], ["O", 0.4521, 0.4371, 0.6041], ["Al", 0.6903, 0.9818, 0.6673], ["Al", 0.7423, 0.7406, 0.3629], ["O", 0.2986, 0.5102, 0.5374], ["Ta", 0.1669, 0.9211, 0.8535], ["O", 0.7341, 0.8769, 0.3917], ["O", 0.6046, 0.7964, 0.7064], ["O", 0.9939, 0.6609, 0.6256], ["O", 0.9354, 0.4065, 0.6444], ["O", 0.3769, 0.1788, 0.6348], ["Al", 0.0126, 0.2973, 0.6543], ["Ta", 0.3737, 0.2163, 0.7018], ["O", 0.4582, 0.7149, 0.585], ["Al", 0.6378, 0.8185, 0.5689], ["Al", 0.9085, 0.9986, 0.6185], ["Al", 0.4156, 0.2746, 0.5762], ["Al", 0.8843, 0.8852, 0.2569], ["O", 0.0985, 0.6166, 0.5257], ["Al", 0.4184, 0.6768, 0.7207], ["O", 0.9141, 0.3275, 0.5629], ["O", 0.2474, 0.9067, 0.6597], ["Ta", 0.9828, 0.5134, 0.581], ["O", 0.0127, 0.931, 0.6358], ["O", 0.7104, 0.0511, 0.3239], ["O", 0.2424, 0.5272, 0.4431], ["O", 0.5763, 0.1799, 0.8035], ["O", 0.0734, 0.8339, 0.9088], ["Ta", 0.6918, 0.5476, 0.5188], ["Ta", 0.0935, 0.8185, 0.3751], ["O", 0.5579, 0.3555, 0.5309], ["O", 0.7217, 0.1892, 0.3994], ["O", 0.8876, 0.1159, 0.6567], ["O", 0.3416, 0.0739, 0.8607], ["O", 0.3579, 0.5239, 0.7608], ["O", 0.9303, 0.3446, 0.2925], ["H", 0.0444, 0.5859, 0.2262], ["H", 0.3655, 0.9599, 0.2138], ["H", 0.9461, 0.5141, 0.3725], ["H", 0.7085, 0.7987, 0.1883], ["H", 0.7961, 0.1712, 0.83], ["H", 0.916, 0.2017, 0.7935], ["H", 0.0823, 0.8342, 0.9423], ["H", 0.0769, 0.5086, 0.8187]]}, "definitions": "The barrier for holes is the channel's valence edge less the insulator's, and that for electrons is the insulator's conduction edge less the channel's. By our own rule, the glass's valence edge passes over one filled level for every 20 anions, which in oxides usually puts it 0.2 to 0.7 eV under the highest, and with nitrogen can put it further. Its conduction edge passes over up to as many empty levels that are spread over fewer than ten atoms.", "run_times": ["r²SCAN and HSE06 on the channel in our DFT code, 2 runs (3 to 12 atoms): 8 to 30 s each on 16 vCPUs (AMD EPYC, Intel Xeon).", "melt, quench and vibrations of the glass with PET-MAD, 6 runs (108 atoms): 1,697 to 1,790 s each on 4 vCPUs (AMD EPYC).", "r²SCAN relaxation of the glass in our DFT code, 6 runs (108 atoms): 125 to 575 s each on 16 vCPUs (AMD EPYC).", "levels of the glass in our DFT code, once with HSE06 and twice with dielectric-dependent PBE0, 6 runs (108 atoms): 189 to 618 s each on 16 vCPUs (AMD EPYC, Intel Xeon).", "melt and quench of the film with PET-MAD, 16 runs (132 atoms): 754 to 1,590 s each on 4 vCPUs (Intel Xeon).", "relaxation of the sheet on the film with PET-MAD and D3, 16 runs (168 atoms): 228 to 507 s each on 4 vCPUs (AMD EPYC, Intel Xeon).", "r²SCAN+rVV10 relaxation of the stack in our DFT code, 16 runs (168 atoms): 55 to 116 s each on 16 vCPUs (AMD EPYC, Intel Xeon)."]}